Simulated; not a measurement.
{"formula": "CH2ClHgN5", "space_group": "P2_1/c", "property": "Bader charges", "method": {"name": "r²SCAN+rVV10, with Bader's analysis of the density", "program": "our DFT code", "known_error": "In our tests on over 100 crystals, our DFT code's and VASP's mean charges of an element differed by 0.01 e in the median, and by about 0.3 e at most, in perchlorates, where our DFT code's match a calculation with all the electrons."}, "notes": ["Sites are numbered by element in the order of the structure's list, and are given only where an element's atoms differ by 0.05 e or more.", "A Bader charge is not an oxidation state: in a salt it's usually smaller, and in an alloy it also counts how the atoms share the space.", "Our own script averages the atoms' charges, and gives any maximum of the density on a bond between two like atoms of a non-metal or metalloid to those atoms.", "The values leave out spin–orbit coupling.", "The remaining notes are on the crystal's structure and ground state.", "The gap in r²SCAN+rVV10 is typically 20 to 30% too narrow, by our tests."], "caution": "The crystal's structure or ground state is in some doubt; see the notes after the results.", "structure": {"cell": {"a": 8.115, "b": 6.774, "c": 11.547, "beta": 131.05}, "sites": [["Hg", "4e", 0.0877, 0.2446, 0.1604], ["C", "4e", 0.4137, 0.7019, 0.0347], ["N", "4e", 0.2312, 0.6418, 0.005], ["N", "4e", 0.2953, 0.551, 0.1336], ["N", "4e", 0.4151, 0.1483, 0.32], ["N", "4e", 0.4208, 0.7071, 0.4364], ["N", "4e", 0.4968, 0.0543, 0.2635], ["H", "4e", 0.2862, 0.7123, 0.3231], ["H", "4e", 0.4326, 0.1746, 0.0324], ["Cl", "4e", 0.0579, 0.1547, 0.8894]], "relaxed_in": "r²SCAN+rVV10", "starting_structure": "a measured one from the Crystallography Open Database"}, "values": {"mean_charges_e": {"Hg": 1.04, "C": 1.68, "N": -0.61, "H": 0.49, "Cl": -0.66}, "charges_of_unlike_sites_e": {"N1": -0.76, "N2": -0.11, "N3": -0.77, "N4": -1.32, "N5": -0.07}, "mean_basin_volumes_Å3": {"Hg": 20.8, "C": 4.7, "N": 12.1, "H": 2.6, "Cl": 28.1}}, "ground_state": {"method": "r²SCAN+rVV10", "program": "our DFT code", "energy_above_hull_meV_per_atom": 268, "magnetic_order": "none"}, "notes_on_the_results": {"notes": ["The remaining notes are on the crystal's structure and ground state.", "Learned potentials relaxed some other structures of this formula and put them higher, and DFT didn't calculate them, so one may still be lower."]}, "run_times": {"this_property": ["Our DFT code, r²SCAN+rVV10 single point with Bader charges (40 atoms, 90 k-points): 26 s on 16 vCPUs (AMD EPYC)."]}}